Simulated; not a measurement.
{"formula": "ReBe2", "space_group": "P6_3/mmc", "property": "surface energy and work function", "of": {"face": "(1 0 -1 1)", "terminations": ["ReBe, with Be at 0.32 Å beneath it as cut", "Re, with 2 Be at 0.49 Å beneath it as cut"]}, "method": {"name": "r²SCAN on a slab", "program": "dft", "known_error": "In our r²SCAN tests, work functions were 0.2 eV too low on average and up to 0.7 (37 faces of 16 crystals), and five elements' mean surface energies within 21% of measurement; compounds' are untested."}, "notes": ["The surface stress is rough: in our test on one face of a metal, it went from 0.8 to 1.9 N/m with the mesh and the thickness.", "The cut breaks 54.2 Re–Be (2.54 to 2.55 Å), 20.0 Be–Be (2.15 to 2.21 Å) and 8.6 Re–Re (2.67 Å) bonds per nm², for the two new faces together.", "The slab's two sides differ, so its energy and stress are their means, and any pair of numbers is in the order of the terminations.", "The slab is bare and stoichiometric. A learned potential (PET-OMat) chose its cut and starting positions, from which r²SCAN relaxed it, with its middle held. A reconstruction may have been missed, and no other thickness was tried.", "The values leave out spin–orbit coupling."], "values": {"mean_surface_energy_J_per_m2": 3.41, "work_function_eV": [5.02, 4.5], "mean_tensile_surface_stress_averaged_over_directions_N_per_m": 1.7, "outer_atoms_move_out_from_slab_middle_A": [{"Re": -0.19, "Be": 0.0}, {"Re": -0.27}]}, "structure": {"cell": {"a": 4.355, "c": 7.112}, "sites": [["Re", "4f", "1/3", "2/3", 0.0621], ["Be", "2a", 0, 0, 0], ["Be", "6h", 0.831, 0.662, 0.25]], "relaxed_in": "r²SCAN", "starting_structure": "a calculated one from the Materials Project", "slab": {"atoms": 48, "thickness_A": 13.3, "surface_cell": {"a": 4.36, "b": 8.34, "gamma": 74.9}}}, "ground_state": {"method": "r²SCAN", "program": "dft", "energy_above_hull_meV_per_atom": 0, "magnetic_order": "none"}, "notes_on_the_results": {"notes": ["Another cut of this face gives 3.41 J/m², as the mean of its two sides."]}, "run_times": {"this_property": ["The learned potential PET-OMat, first guess at the structure, which DFT may not use (12 atoms): 6 s on 4 vCPUs (AMD EPYC).", "The learned potential PET-OMat, screening and relaxations of candidate slabs, 3 runs (at most 112 atoms): from 65 s (1 face) to 2.4 min (12 faces) on 16 vCPUs, summing to 4.8 min.", "r²SCAN relaxation in a fixed cell, 5 runs (cell with vacuum): from 18 s (24 atoms, 81 k-points, 6 steps) to 1.7 min (96 atoms, 25 k-points, 6 steps) on 16 vCPUs, summing to 5.1 min.", "r²SCAN single point, 7 runs: from 12 s (24 atoms, 169 k-points, cell with vacuum) to 2.1 min (96 atoms, 49 k-points, cell with vacuum) on 16 vCPUs, summing to 6.6 min.", "r²SCAN single point, 3 runs (12 atoms): from 21 s (1,690 k-points) to 2.0 min (1,820 k-points) on 4 vCPUs (Intel Xeon), summing to 3.7 min.", "Together these used 4.7 vCPU-hours.", "These runs were for 5 cuts of its faces together."]}}